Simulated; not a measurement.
{"material": "amorphous SiO₂/largely crystalline HfO₂ with an oxide layer of 50% Ga and 50% Lu", "family": "dipole layers between amorphous silica and largely crystalline hafnia", "design": {"dopant": "Ga", "codopant": "Lu", "share": 50}, "added_cations_1e14_per_cm2": {"Ga": 3.63, "Lu": 3.63}, "method": "Learned potentials made this structure. NEP89 quenched the two films, and PET-MAD relaxed them, and then, with every mass set to 25 u, melted the middle of the stack at 5000 K, held it at 3200 K for 4.5 ps, cooled it to 1400 K in 9 ps and then to 100 K, and relaxed it. r²SCAN at 500 eV (PAW, Γ point, dipole correction) then relaxed it for up to 12 steps, towards 0.12 eV/Å. Atoms tagged 0 stayed where the potentials put them, and those tagged 2 moved as one body. The undoped stacks' and crystalline oxides' values were calculated beforehand in the DFT code, with the same PAW files. A threshold shift is the vacuum step of a blank, which is the same stack with a layer of HfO₂, less this stack's.", "check_against_measurements": "This method missed its check: for six elements, differences between mean shifts were 0.32 V off, where 0.25 was allowed and predicting no change gives 0.44. That supports a large change's direction, and not its size. The other quantities are unchecked. No measured shift was compared for Ga. No measured shift was compared for Lu.", "limits": "There is no silicon channel, gate metal or fixed charge, and the layer was put at the interface by hand. The potentials have no explicit long-range electrostatics. PET-MAD's energies favour large dipoles more than r²SCAN's do, so it probably exaggerates differences between layers. The slab's free faces can set its gap. The melt's height is fixed by an assumed volume for each oxide, which the added thickness mostly repeats.", "note": "This is one small glass. Its step scatters from glass to glass by 0.6 to 1.2 V, depending on the layer, so only the mean of many is a prediction. A state's shares are as the DFT code divides it among the atoms, and another division would give other shares.", "zero_of_the_shifts": "The blank only adds HfO₂ to HfO₂, which should shift nothing, yet its vacuum step lies 0.26 ± 0.05 V from that of the stack with no layer, for an unknown cause. So the zero of these shifts is unsure by about that much, and those from the blank were mostly more negative than the measured ones.", "threshold_shift_of_all_cells_V": {"mean": 0.022, "standard_error": 0.071, "cells": 127, "mean_from_the_stack_with_no_layer": 0.288}, "r2SCAN": {"vacuum_step_hafnia_less_silica_eV": -1.973, "slab_gap_eV": 3.435, "highest_filled_state_shares": {"O": 0.91, "Si": 0.01, "Hf": 0.01, "Lu": 0.07, "Ga": 0.0}, "lowest_empty_state_shares": {"O": 0.39, "Si": 0.0, "Hf": 0.59, "Lu": 0.0, "Ga": 0.02}, "threshold_shift_V": -0.03, "largest_force_left_eV_per_angstrom": 0.118, "dopants": {"Ga": {"effective_coordination_number": 4.51, "oxygen_bond_angstrom": 1.9, "share_of_its_oxygens_on_Si": 0.44, "share_of_its_oxygens_on_Hf": 0.61}, "Lu": {"effective_coordination_number": 4.9, "oxygen_bond_angstrom": 2.194, "share_of_its_oxygens_on_Si": 0.83, "share_of_its_oxygens_on_Hf": 0.11}}, "Si_O_Si_bridges": 37, "oxygens_on_one_Si": 22, "O_O_bonds": 0}, "structure_from_the_learned_potentials": {"cell_angstrom": [10.5, 10.5, 30.0], "elements": "O O Si O Si Si Si O O O O Si O O O O O O O Si O Si O Si O Si Si O O Si O Si O O O O O Si O O Si O Si Si O O Si O O O O Si Si O O O Si O Si O O O O O O O O Si O Si Si O Hf O O Hf O Hf O O Hf O Hf O O O O O Hf Hf O O Hf O O O O Hf O O Hf O O O O O O O Hf Hf O O O O Hf O Hf O Hf Hf O O Hf Hf Hf O O Hf O O Hf O Hf O O O O Hf O Hf O O O O O Lu O O Lu Ga O O O O O Lu O Lu Ga Ga O O O Ga", "tags": "01110001101101101001010101101101101111000100010111111011000110001001110122111111122221211221121121211211112212212122222112221121222221112211212111111111111111111111", "positions_angstrom": [[1.367, 3.552, 9.459], [3.25, 3.064, 11.157], [7.011, 4.677, 9.942], [4.627, 2.688, 13.458], [2.68, 0.043, 7.664], [1.785, 3.06, 7.963], [7.221, 2.867, 6.348], [6.592, 8.958, 11.814], [9.162, 9.669, 11.447], [1.906, 1.447, 7.896], [7.292, 1.0, 11.259], [5.022, 9.21, 12.202], [5.672, 4.278, 9.051], [0.08, 0.782, 13.986], [4.63, 8.435, 13.595], [3.459, 10.0, 9.01], [4.847, 0.29, 12.364], [0.466, 3.497, 7.038], [2.461, 7.602, 8.99], [10.356, 3.692, 17.287], [6.526, 1.433, 5.947], [1.463, 0.422, 14.796], [8.234, 2.994, 7.7], [7.626, 9.89, 10.99], [9.153, 5.465, 6.97], [3.057, 8.336, 14.136], [8.562, 2.031, 10.935], [6.089, 9.77, 7.181], [9.741, 1.26, 10.15], [6.777, 0.053, 16.302], [8.081, 5.749, 9.288], [0.031, 10.394, 10.793], [0.92, 2.848, 12.148], [5.876, 3.805, 6.561], [7.707, 2.508, 18.759], [2.247, 1.85, 14.574], [6.445, 5.3, 11.341], [1.818, 3.73, 11.018], [10.291, 7.312, 8.283], [7.688, 7.738, 7.758], [4.943, 3.433, 7.872], [8.964, 2.22, 12.516], [8.811, 6.591, 8.091], [9.366, 3.856, 6.818], [3.839, 0.305, 6.516], [3.974, 8.547, 11.135], [5.399, 0.698, 6.913], [8.806, 3.745, 16.748], [5.183, 5.582, 13.779], [7.32, 3.968, 13.537], [1.316, 0.33, 11.596], [1.474, 5.853, 13.036], [6.606, 5.309, 12.962], [5.242, 8.067, 8.971], [7.918, 3.377, 10.369], [2.29, 4.704, 13.93], [3.756, 8.474, 9.542], [8.5, 3.417, 5.428], [6.584, 8.789, 8.348], [6.222, 3.609, 16.577], [1.633, 5.287, 11.494], [1.533, 9.385, 7.368], [3.312, 3.668, 7.661], [7.314, 9.8, 9.397], [6.924, 1.027, 15.035], [0.505, 9.265, 9.76], [5.182, 1.82, 8.103], [10.39, 2.268, 13.293], [8.054, 6.391, 16.293], [7.416, 3.628, 17.632], [1.046, 8.33, 8.546], [10.352, 3.343, 14.496], [8.411, 9.64, 23.037], [4.913, 0.575, 24.564], [7.297, 8.433, 18.494], [1.121, 0.604, 18.126], [10.338, 9.615, 18.812], [4.583, 4.356, 17.491], [8.573, 9.305, 20.815], [4.748, 9.406, 20.877], [9.77, 3.007, 20.517], [10.158, 5.507, 22.756], [1.406, 4.388, 23.041], [3.161, 0.252, 22.753], [3.159, 5.499, 22.746], [5.455, 0.424, 17.231], [10.161, 0.257, 22.745], [4.968, 2.721, 18.83], [1.321, 5.527, 19.297], [6.66, 6.975, 24.138], [1.408, 0.574, 24.566], [1.446, 6.773, 20.831], [4.663, 0.418, 18.998], [1.406, 3.016, 24.515], [2.992, 4.374, 18.852], [4.968, 6.342, 17.046], [4.905, 3.017, 24.519], [8.228, 6.748, 18.241], [3.158, 2.973, 22.559], [8.112, 0.253, 17.244], [6.562, 2.324, 20.553], [8.408, 5.827, 24.572], [1.58, 9.338, 20.839], [1.352, 3.923, 20.824], [2.569, 6.968, 18.623], [10.244, 1.559, 19.224], [10.159, 8.23, 22.558], [6.659, 8.228, 22.555], [6.596, 8.516, 20.381], [10.16, 6.977, 24.144], [4.91, 5.826, 24.561], [5.123, 6.943, 20.307], [10.161, 2.981, 22.558], [8.147, 4.152, 20.944], [3.16, 6.972, 24.134], [3.16, 8.225, 22.55], [10.161, 1.724, 24.139], [6.661, 0.256, 22.748], [6.661, 1.722, 24.143], [3.395, 2.963, 20.323], [8.42, 1.53, 20.945], [8.411, 0.574, 24.565], [1.41, 9.639, 23.037], [3.16, 1.722, 24.143], [10.425, 8.284, 20.405], [5.163, 4.189, 20.913], [8.409, 8.269, 24.511], [3.246, 8.004, 20.384], [4.909, 8.267, 24.508], [8.412, 3.016, 24.513], [4.909, 4.384, 23.04], [6.661, 5.503, 22.749], [8.41, 4.391, 23.043], [0.747, 2.368, 17.022], [10.216, 4.195, 18.835], [7.763, 6.774, 20.37], [1.412, 8.267, 24.51], [4.911, 9.638, 23.037], [4.733, 1.537, 20.924], [8.575, 0.279, 19.136], [1.412, 5.826, 24.567], [7.038, 4.998, 18.563], [6.655, 2.977, 22.562], [10.14, 6.861, 18.914], [6.576, 9.045, 15.787], [8.982, 5.163, 14.689], [0.714, 4.829, 16.526], [3.467, 3.89, 15.969], [6.52, 1.898, 13.312], [6.457, 5.503, 20.495], [1.352, 10.388, 16.302], [2.39, 9.831, 13.975], [3.739, 9.117, 18.567], [6.584, 0.232, 19.735], [10.484, 5.984, 13.546], [6.221, 7.163, 15.276], [2.701, 1.306, 19.168], [3.042, 1.422, 12.424], [4.073, 4.2, 14.179], [3.693, 7.673, 17.351], [2.279, 7.26, 13.225], [7.502, 6.487, 13.617], [3.182, 7.913, 15.661], [1.626, 3.549, 15.347]]}, "structure_after_r2SCAN": {"cell_angstrom": [10.5, 10.5, 30.0], "elements": "O O Si O Si Si Si O O O O Si O O O O O O O Si O Si O Si O Si Si O O Si O Si O O O O O Si O O Si O Si Si O O Si O O O O Si Si O O O Si O Si O O O O O O O O Si O Si Si O Hf O O Hf O Hf O O Hf O Hf O O O O O Hf Hf O O Hf O O O O Hf O O Hf O O O O O O O Hf Hf O O O O Hf O Hf O Hf Hf O O Hf Hf Hf O O Hf O O Hf O Hf O O O O Hf O Hf O O O O O Lu O O Lu Ga O O O O O Lu O Lu Ga Ga O O O Ga", "tags": "01110001101101101001010101101101101111000100010111111011000110001001110122111111122221211221121121211211112212212122222112221121222221112211212111111111111111111111", "positions_angstrom": [[1.367, 3.552, 9.459], [3.23, 3.136, 11.18], [6.999, 4.694, 9.937], [4.565, 2.725, 13.478], [2.68, 0.043, 7.664], [1.785, 3.06, 7.963], [7.221, 2.867, 6.348], [6.559, 8.985, 11.83], [9.139, 9.678, 11.441], [1.906, 1.447, 7.896], [7.262, 1.006, 11.223], [4.988, 9.246, 12.201], [5.672, 4.278, 9.051], [0.008, 0.847, 13.966], [4.559, 8.491, 13.601], [3.459, 10.0, 9.01], [4.813, 0.329, 12.334], [0.466, 3.497, 7.038], [2.461, 7.602, 8.99], [10.234, 3.766, 17.244], [6.526, 1.433, 5.947], [1.385, 0.487, 14.776], [8.234, 2.994, 7.7], [7.603, 9.896, 10.99], [9.153, 5.465, 6.97], [2.969, 8.395, 14.1], [8.53, 2.034, 10.894], [6.089, 9.77, 7.181], [9.706, 1.257, 10.113], [6.627, 0.123, 16.26], [8.081, 5.749, 9.288], [0.005, 10.402, 10.776], [0.874, 2.907, 12.123], [5.876, 3.805, 6.561], [7.58, 2.607, 18.748], [2.163, 1.919, 14.563], [6.421, 5.327, 11.325], [1.792, 3.779, 11.011], [10.291, 7.312, 8.283], [7.688, 7.738, 7.758], [4.943, 3.433, 7.872], [8.917, 2.256, 12.469], [8.811, 6.591, 8.091], [9.366, 3.856, 6.818], [3.839, 0.305, 6.516], [3.963, 8.559, 11.134], [5.399, 0.698, 6.913], [8.68, 3.804, 16.714], [5.122, 5.615, 13.746], [7.283, 4.029, 13.532], [1.266, 0.373, 11.593], [1.411, 5.931, 12.971], [6.556, 5.355, 12.945], [5.242, 8.067, 8.971], [7.883, 3.382, 10.349], [2.212, 4.787, 13.889], [3.756, 8.474, 9.542], [8.5, 3.417, 5.428], [6.584, 8.789, 8.348], [6.093, 3.67, 16.551], [1.587, 5.345, 11.443], [1.533, 9.385, 7.368], [3.312, 3.668, 7.661], [7.314, 9.8, 9.397], [6.804, 1.016, 14.943], [0.505, 9.265, 9.76], [5.182, 1.82, 8.103], [10.335, 2.324, 13.253], [7.948, 6.464, 16.279], [7.29, 3.706, 17.599], [1.046, 8.33, 8.546], [10.271, 3.415, 14.443], [8.273, 9.708, 22.997], [4.775, 0.644, 24.524], [7.284, 8.571, 18.496], [0.975, 0.684, 18.092], [10.197, 9.681, 18.774], [4.46, 4.42, 17.453], [8.436, 9.38, 20.809], [4.614, 9.476, 20.847], [9.609, 3.071, 20.464], [10.02, 5.576, 22.716], [1.268, 4.457, 23.001], [3.023, 0.32, 22.713], [3.021, 5.568, 22.706], [5.31, 0.552, 17.166], [10.023, 0.325, 22.705], [4.826, 2.792, 18.804], [1.197, 5.606, 19.268], [6.523, 7.044, 24.098], [1.271, 0.642, 24.526], [1.323, 6.852, 20.798], [4.521, 0.514, 18.93], [1.268, 3.084, 24.475], [2.872, 4.465, 18.817], [4.835, 6.406, 17.004], [4.768, 3.086, 24.479], [8.116, 6.838, 18.211], [3.02, 3.042, 22.519], [7.964, 0.375, 17.188], [6.414, 2.374, 20.529], [8.27, 5.896, 24.532], [1.446, 9.421, 20.796], [1.22, 3.998, 20.788], [2.428, 7.062, 18.584], [10.08, 1.629, 19.165], [10.021, 8.299, 22.518], [6.522, 8.297, 22.514], [6.467, 8.594, 20.352], [10.022, 7.046, 24.103], [4.772, 5.894, 24.52], [4.99, 7.018, 20.256], [10.023, 3.049, 22.518], [8.015, 4.239, 20.905], [3.023, 7.041, 24.094], [3.022, 8.294, 22.51], [10.023, 1.792, 24.099], [6.524, 0.325, 22.707], [6.523, 1.79, 24.103], [3.242, 3.032, 20.282], [8.278, 1.596, 20.906], [8.273, 0.643, 24.525], [1.272, 9.708, 22.996], [3.022, 1.791, 24.103], [10.292, 8.367, 20.366], [5.031, 4.265, 20.876], [8.271, 8.338, 24.471], [3.119, 8.086, 20.339], [4.771, 8.336, 24.468], [8.274, 3.084, 24.473], [4.771, 4.453, 23.0], [6.523, 5.572, 22.709], [8.272, 4.46, 23.003], [0.631, 2.444, 16.993], [10.1, 4.269, 18.79], [7.608, 6.845, 20.323], [1.274, 8.336, 24.469], [4.773, 9.707, 22.997], [4.576, 1.611, 20.884], [8.419, 0.33, 19.074], [1.274, 5.895, 24.527], [6.909, 5.083, 18.515], [6.517, 3.046, 22.522], [10.011, 6.927, 18.897], [6.401, 9.086, 15.847], [8.939, 5.26, 14.654], [0.573, 4.907, 16.464], [3.352, 3.958, 15.934], [6.464, 1.955, 13.24], [6.315, 5.564, 20.437], [1.258, 10.46, 16.282], [2.328, 9.904, 13.962], [3.636, 9.192, 18.516], [6.432, 0.309, 19.686], [10.416, 6.065, 13.462], [6.124, 7.21, 15.243], [2.551, 1.392, 19.128], [3.005, 1.471, 12.42], [3.986, 4.252, 14.142], [3.562, 7.745, 17.301], [2.21, 7.342, 13.148], [7.434, 6.551, 13.592], [3.012, 7.934, 15.616], [1.524, 3.63, 15.299]]}, "run_times": ["melt and quench of 2 cells with the learned potential PET-MAD, 64 runs (164 atoms): 2,019 to 6,539 s each on 4 vCPUs (AMD EPYC, Intel Xeon).", "r²SCAN relaxation, 128 runs (164 atoms): 152 to 1,283 s each on 16 vCPUs (AMD EPYC, Intel Xeon).", "HSE06 single point, 3 runs (164 atoms): 629 to 732 s each on 16 vCPUs (AMD EPYC)."]}